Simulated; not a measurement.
{"formula": "ZrTiO4", "space_group": "P2/c", "property": "point defect", "of": {"defect": "Al on Zr's site"}, "method": {"name": "DD-RSH-CAM supercell at one k-point, with the atoms held where r²SCAN left them after a search in PBEsol, and corrected for its size", "program": "VASP 6.6.1, with our DFT code for the band gap and the permittivities, and pydefect 0.10.1 for the correction", "known_error": "Four deep acceptors' levels were 0.4 to 1.2 eV deeper than measured."}, "notes": ["Charges from +1 to −1 were calculated, in a supercell of 96 atoms whose images lie 10.4 Å apart. There, at one mean-value k-point, away from Γ, VASP relaxed twelve defect structures with PBEsol, and then, with r²SCAN, the best at each charge that the defect held. A relaxation stops, often at its first step in the second functional, once it is predicted to gain under 4 meV more in the first or 8 meV in the second, and that gain is counted. One that runs out of steps may have up to 50 meV left. The size correction (after Kumagai and Oba) uses a static permittivity of 20 to 43 by axis.", "VASP then ran DD-RSH-CAM on four of the defect's structures and on the perfect cell, with the atoms held. Those are the states that were stable in r²SCAN or might become so, and the hybrid hasn't tested any other charge. The valence-band top is the perfect cell's highest level, moved by r²SCAN's step from its k-point to the true top, and the gap of 5.6 eV is DD-RSH-CAM's by our DFT code. DD-RSH-CAM's share of exact exchange falls from 100% at short range to 18% at long range, which is the inverse of the crystal's electronic permittivity, and is half way between at 0.3 Å. Where a band edge is made of d levels whose shell isn't full, DD-RSH-CAM's gap can be far too wide: by 1 to 3 eV in the monoxides from MnO to NiO (Liu et al., 2020, J. Phys.: Condens. Matter 32, 015502). In our tests it is 0.7 eV too wide in TiO₂, whose shell is empty, and in LiCoO₂, whose cobalt has no moment, it is 6.5 eV where HSE06 gives 4.2.", "Each charge's spin was chosen at a k-point that splits degenerate levels, and in PBEsol unless another came close there, so a higher one may be the true one. Only the nearest neighbours are listed, so longer bonds may be left out.", "The remaining notes are on the crystal's structure and ground state.", "In a wide-gap oxide of Ti, V, Nb, Ta, Mo or W, the gap in r²SCAN is typically 0 to 15% below the measured edge of absorption, by our tests."], "caution": "Some of these results are doubtful; see the notes after them.", "values": {"host_band_gap_eV": 5.63, "stable_charges": [1, 0, -1], "transition_levels": [{"charges": "+1/0", "above_valence_band_eV": 1.19, "below_conduction_band_eV": 4.44}, {"charges": "0/-1", "above_valence_band_eV": 1.43, "below_conduction_band_eV": 4.2}]}, "structure": {"cell": {"a": 4.901, "b": 5.186, "c": 5.047, "beta": 97.34}, "sites": [["Zr", "2e", 0, 0.237, 0.25], ["Ti", "2f", 0.5, 0.6948, 0.25], ["O", "4g", 0.239, 0.0776, 0.5915], ["O", "4g", 0.2558, 0.4355, 0.9941]], "relaxed_in": "r²SCAN", "starting_structure": "a calculated one from the Alexandria database"}, "ground_state": {"method": "r²SCAN", "program": "our DFT code", "energy_above_hull_meV_per_atom": 5, "magnetic_order": "none"}, "notes_on_the_results": {"notes": ["As the Fermi level rises through the gap, the defect's charge goes from +1 to 0, then −1. (+1/0) lies 1.19 eV above the valence-band top and 4.44 eV below the conduction-band bottom. (0/−1) lies 1.43 eV above the valence-band top and 4.20 eV below the conduction-band bottom.", "Counting from the valence-band top, the study from r²SCAN's energies, in HSE06's gap of 4.7 eV, has (+1/−1) at 0.88 eV. That puts (+1/−1) 3.86 eV below HSE06's conduction-band bottom.", "At a charge of −1, it has 5 O at 1.83 to 1.97 Å, where Zr had 8 O at 2.12 to 2.36 Å (of which 3 O are now 2.58 to 3.17 Å away), and lies 0.5 Å off the site. At a charge of 0, with one unpaired electron and 64% of the atoms' spin on one O, it has 6 O at 1.88 to 2.04 Å, where Zr had 8 O at 2.12 to 2.36 Å (of which 2 O are now 3.05 to 3.11 Å away), and lies 0.4 Å off the site. At a charge of +1, with two unpaired electrons and 78% of the atoms' spin on four O, it has 6 O at 1.89 to 1.97 Å, where Zr had 8 O at 2.12 to 2.36 Å (of which 2 O are now 3.08 Å away), and lies 0.4 Å off the site.", "At a charge of +1, DD-RSH-CAM leaves a force of 1.0 eV/Å, net of any in the perfect cell, on an atom, so that state might gain up to some tenths of an eV by relaxing."]}, "run_times": {"this_property": ["Our DFT code, r²SCAN DFPT permittivity and Born charges with their ground state (12 atoms, 90 k-points, further k-points of its own for the field's response): 7 s on 16 vCPUs (AMD EPYC).", "Our DFT code, RPA@r²SCAN dielectric matrix at one q-point with its ground state (12 atoms, 4 k-points, 1,142 empty bands, 150 eV screening cutoff): 14 s on 16 vCPUs (AMD EPYC).", "Our DFT code, DD-RSH-CAM single point (12 atoms, 40 k-points): 31 s on 16 vCPUs (AMD EPYC).", "Our DFT code, DD-RSH-CAM's screened stand-in single point with band energies (12 atoms, 40 k-points, bands at 6 k-points): 56 s on 16 vCPUs (AMD EPYC).", "Our DFT code, r²SCAN single point (12 atoms, 90 k-points): 8 s on 4 vCPUs (AMD EPYC).", "Our DFT code, HSE06 single point with band energies (12 atoms, 40 k-points, bands at 6 k-points): 50 s on 16 vCPUs (AMD EPYC).", "Our DFT code, r²SCAN single point with band energies (12 atoms, 160 k-points, bands at 4 k-points): 12 s on 4 vCPUs (AMD EPYC).", "Our DFT code, r²SCAN DFPT Γ-point phonons, permittivity and Born charges with their ground state (12 atoms, 90 k-points, further k-points of its own for the field's response): 20 s on 16 vCPUs (AMD EPYC).", "pydefect, finite-size charge corrections, 28 runs: 2 to 6 s each on 4 vCPUs, summing to 1.7 min.", "Its runs, timed or not, include those on the perfect crystal, and the semilocal search for the defect's structures."]}}